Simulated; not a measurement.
{"formula": "Sc4Rh2PtZn", "space_group": "R-3m", "property": "plasma frequency and Fermi velocity", "method": {"name": "r²SCAN", "program": "The DFT code and BoltzTraP2 26.3.1", "known_error": "In our tests on 28 metals, its plasma frequencies missed the measured ones by 13% in the median and were mostly too high, most of all in the magnets Fe and FeSn, at 1.7 and 2.6 times the measured."}, "notes": ["BoltzTraP2 interpolated the bands from 396 irreducible k-points. The sums over the Fermi surface are at 300 K, without spin–orbit coupling. The plasma frequency is Drude's, unscreened. All electrons are taken to have one mean free path λ, which isn't calculated. Correlations that make electrons heavier are left out."], "values": {"plasma_frequency_eV": 4.72, "rms_fermi_velocity_1e5_m_per_s": 5.84, "resistivity_times_mean_free_path_1e-16_ohm_m2": 13.4, "lowest_plasma_frequency_eV": 4.63, "highest_plasma_frequency_eV": 4.76, "resistivity_times_mean_free_path_along_best_axis_1e-16_ohm_m2": 13.3, "resistivity_times_mean_free_path_along_worst_axis_1e-16_ohm_m2": 13.7}, "structure": {"cell": {"a": 4.596, "c": 22.649}, "sites": [["Sc", "6c", 0, 0, 0.1238], ["Sc", "6c", 0, 0, 0.3742], ["Rh", "6c", 0, 0, 0.2496], ["Pt", "3a", 0, 0, 0], ["Zn", "3b", 0, 0, 0.5]], "relaxed_in": "r²SCAN", "starting_structure": "a calculated one from the Alexandria database"}, "ground_state": {"method": "r²SCAN", "program": "dft", "energy_above_hull_meV_per_atom": 29, "magnetic_order": "none"}, "notes_on_the_results": {"notes": ["The plasma frequency is 4.76 eV in the ab plane and 4.63 along c, with a root mean square of 4.72. On their own k-mesh, these sums have 0.43 states per eV and atom at the Fermi level.", "The resistivity times λ is 13.3 × 10⁻¹⁶ Ω m² in the ab plane and 13.7 along c, with a harmonic mean of 13.4."]}, "run_times": {"this_property": ["r²SCAN single point with band energies, 2 runs (8 atoms, 392 k-points): 14 s (bands at 58 k-points) and 21 s (bands at 144 k-points) on 4 vCPUs (AMD EPYC).", "r²SCAN single point with band energies, 3 runs (8 atoms, 392 k-points): from 11 s (bands at 396 k-points) to 12 s (bands at 320 k-points) on 16 vCPUs (AMD EPYC), summing to 35 s.", "BoltzTraP2, band interpolation and Boltzmann transport, 3 runs (8 atoms, 4 bands): from 6 s (58 irreducible k-points) to 7 s (396 irreducible k-points) on 4 vCPUs, summing to 19 s.", "Together these used 13 vCPU-minutes."]}}